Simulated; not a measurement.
{"material": "Pd5AgP", "structure_type": "space group P4/mmm", "space_group": "P4/mmm (123)", "method": "Plane-wave PAW DFT, on a perfect, fully ordered crystal. r²SCAN, PBEsol and RPBE each relaxed it at 0 K within its space group, and searched its primitive cell for a lower electronic or magnetic state. Each keeps its own lattice. The main method is r²SCAN, whose lattice and moments any further method takes, with no such search. Spin–orbit coupling is left out unless it's named. The linearised Boltzmann equation was solved with harmonic phonons and their couplings from density-functional perturbation theory. It leaves out thermal expansion, anharmonicity, defects, and scattering by other electrons or by spins. A mean resistivity is that of the mean conductivity. A mean free path is the Fermi surface's ρλ over the resistivity, unless it's weighted by the current.", "lab_check": "This method missed its lab check. At room temperature the main method differed from the measured phonon-limited resistivities of 10 compounds by a factor of 1.6 on average (7 too low). Studies of one compound can differ by 70%. It differed from 16 less certain values, most of which include defects' resistance, by a factor of 1.9 on average (15 too low).", "conventional_cell_by_method": {"r²SCAN": {"a_A": 3.9302, "c_A": 6.9246}, "PBEsol": {"a_A": 3.9016, "c_A": 6.8472}, "RPBE": {"a_A": 3.9978, "c_A": 7.0477}}, "primitive_cell_in_r²SCAN": {"vectors_A": [[3.9302, 0.0, 0.0], [0.0, 3.9302, 0.0], [0.0, 0.0, 6.9246]], "fractional_sites": [["Pd", 0.0, 0.0, 0.0], ["Pd", 0.0, 0.5, 0.2994], ["Pd", 0.5, 0.0, 0.2994], ["Pd", 0.0, 0.5, 0.7006], ["Pd", 0.5, 0.0, 0.7006], ["Ag", 0.5, 0.5, 0.0], ["P", 0.0, 0.0, 0.5]]}, "by_method": {"r²SCAN": {"resistivity_uohm_cm": {"295 K": {"along a": 8.87, "along c": 10.6, "mean": 9.39}, "373 K": {"along a": 11.4, "along c": 13.7, "mean": 12.1}, "673 K": {"along a": 21.5, "along c": 25.6, "mean": 22.7}}, "at_295_K": {"mean_free_path_nm": {"along a": 14.7, "along c": 12.2}, "current_weighted_mean_free_path_nm": {"along a": 15.8, "along c": 13.3}}, "on_the_0_K_Fermi_surface": {"electron_phonon_coupling": 0.203, "transport_coupling": {"along a": 0.206, "along c": 0.221}, "log_mean_phonon_meV": 14.5, "squared_plasma_energy_eV2": {"along a": 25.5, "along c": 23.1}}}, "PBEsol": {"resistivity_uohm_cm": {"295 K": {"along a": 8.42, "along c": 11.1, "mean": 9.16}, "373 K": {"along a": 10.9, "along c": 14.3, "mean": 11.8}, "673 K": {"along a": 20.2, "along c": 26.3, "mean": 21.9}}, "at_295_K": {"mean_free_path_nm": {"along a": 13.6, "along c": 11.7}, "current_weighted_mean_free_path_nm": {"along a": 14.9, "along c": 13.0}}, "on_the_0_K_Fermi_surface": {"electron_phonon_coupling": 0.204, "transport_coupling": {"along a": 0.208, "along c": 0.218}, "log_mean_phonon_meV": 14.9, "squared_plasma_energy_eV2": {"along a": 27.0, "along c": 21.7}}}, "RPBE": {"resistivity_uohm_cm": {"295 K": {"along a": 10.3, "along c": 13.2, "mean": 11.1}, "373 K": {"along a": 13.3, "along c": 16.9, "mean": 14.3}, "673 K": {"along a": 24.9, "along c": 31.4, "mean": 26.8}}, "at_295_K": {"mean_free_path_nm": {"along a": 12.7, "along c": 10.5}, "current_weighted_mean_free_path_nm": {"along a": 13.8, "along c": 11.6}}, "on_the_0_K_Fermi_surface": {"electron_phonon_coupling": 0.21, "transport_coupling": {"along a": 0.211, "along c": 0.224}, "log_mean_phonon_meV": 13.3, "squared_plasma_energy_eV2": {"along a": 22.6, "along c": 19.1}}}, "r²SCAN with spin–orbit coupling": {"resistivity_uohm_cm": {"295 K": {"along a": 9.37, "along c": 11.1, "mean": 9.89}, "373 K": {"along a": 12.1, "along c": 14.3, "mean": 12.8}, "673 K": {"along a": 22.8, "along c": 26.8, "mean": 24.0}}, "at_295_K": {"mean_free_path_nm": {"along a": 14.2, "along c": 11.7}, "current_weighted_mean_free_path_nm": {"along a": 15.3, "along c": 12.9}}, "on_the_0_K_Fermi_surface": {"electron_phonon_coupling": 0.206, "transport_coupling": {"along a": 0.209, "along c": 0.223}, "log_mean_phonon_meV": 14.5, "squared_plasma_energy_eV2": {"along a": 24.5, "along c": 22.2}}}}, "mean_resistivity_at_295_K": {"range_across_methods_as_percent_of_their_mean": 20.0, "over_copper's_in_the_same_functional": {"r²SCAN": 5.66, "PBEsol": 5.65, "RPBE": 5.97, "r²SCAN with spin–orbit coupling": 5.96}}, "convergence_in_r²SCAN_at_295_K": {"meshes": {"electrons": [16, 16, 8], "phonons": [4, 4, 2], "scattering": [16, 16, 8]}, "compared_with": {"electrons": [24, 24, 12], "phonons": [6, 6, 3], "scattering": [24, 24, 12]}, "largest_change_of_the_resistivity_along_an_axis_percent": 0.2}, "run_times": ["r²SCAN relaxation of the crystal, with a search for lower electronic states, in the DFT code (7 atoms): 68 s on 32 vCPUs (Intel Xeon).", "PBEsol relaxation of the crystal, with a search for lower electronic states, in the DFT code (7 atoms): 37 s on 32 vCPUs (AMD EPYC).", "RPBE relaxation of the crystal, with a search for lower electronic states, in the DFT code (7 atoms): 41 s on 32 vCPUs (AMD EPYC).", "r²SCAN phonons and phonon-limited resistivity, in the DFT code, 3 runs (7 atoms): 974 to 4,593 s each on 32 vCPUs (AMD EPYC, AMD EPYC 9755).", "PBEsol phonons and phonon-limited resistivity, in the DFT code, 2 runs (7 atoms): 1,088 to 1,114 s each on 32 vCPUs (Intel Xeon).", "RPBE phonons and phonon-limited resistivity, in the DFT code, 2 runs (7 atoms): 1,020 to 1,286 s each on 32 vCPUs (Intel Xeon).", "r²SCAN with spin–orbit coupling phonons and phonon-limited resistivity, in the DFT code, 2 runs (7 atoms): 8,582 to 19,633 s each on 32 vCPUs (AMD EPYC 9755, Intel Xeon)."]}